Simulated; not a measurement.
{"formula": "Tb2O2S", "space_group": "P-3m1", "property": "relaxed structure and formation energy", "method": {"name": "r²SCAN", "program": "our DFT code", "known_error": "On compounds of trivalent lanthanides with 4f in the core in our tests, it missed measured volumes by 1.5% and five formation enthalpies by 0.1 eV per atom on average. Its competing phases and elements may have used one too. Put on one zero, their energies agreed within 0.13 meV per atom in nine of ten, but about one magnetic run in fifty ended in another state."}, "notes": ["A learned potential took the relaxation's first steps, and DFT finished it. No distortion of lower symmetry was looked for, except any that an order of spins or orbitals brings, so the crystal may be unstable against one.", "The hull is built from a list of measured and predicted phases of these elements, in the same method. Most of those were relaxed by a learned potential and then loosely by DFT, which in a few left the potential's cell as it was.", "Tb is calculated as trivalent, with its 4f electrons held in the core, so their moment and levels are left out. Its PAW file is pslibrary's, regenerated with an added f projector that was set by agreement with VASP.", "The gap in r²SCAN is usually too narrow, but the 4f levels that are left out, above all Pr's and Tb's, can really lie inside a wide gap, and make the real one narrower still."], "values": {"formation_energy_eV_per_atom": -3.53, "energy_above_hull_meV_per_atom": 0, "band_gap_eV": 3.34, "gap_is_direct": false, "least_direct_gap_eV": 3.74, "density_g_per_cm3": 7.61, "volume_Å3_per_atom": 16.66, "magnetic_order_without_4f_moments": "none", "dimensions_of_bonding": 3, "is_polar": false, "nearest_neighbours_Å": {"Tb–O": 2.28, "Tb–S": 2.89}, "neighbours": {"Tb": "4 O (3 at 2.28 and 1 at 2.29 Å) and 3 S at 2.89 Å", "O": "4 Tb (3 at 2.28 and 1 at 2.29 Å)", "S": "6 Tb at 2.89 Å"}, "shortest_distances_of_other_pairs_Å": {"Tb–Tb": 3.62}, "lowest_mixture_of_other_formulas": [{"formula": "Tb2O3", "space_group": "Ia-3", "share_of_atoms": 0.5, "formation_energy_eV_per_atom": -3.864, "structure_is_from": "the Materials Project"}, {"formula": "Tb2OS2", "space_group": "P2_1/c", "share_of_atoms": 0.5, "formation_energy_eV_per_atom": -2.961, "structure_is_from": "the Materials Project"}], "energy_above_that_mixture_meV_per_atom": -118}, "measured": ["Measured: density 7.56 g/cm³ (X-ray).", "Measured: formation enthalpy -1763 kJ/mol, or -3.654 eV/atom (powder, average of compiled experimental values).", "Measured: formation enthalpy -1763 kJ/mol (powder, average of compiled experimental values)."], "structure": {"cell": {"a": 3.812, "c": 6.618}, "sites": [["Tb", "2d", "1/3", "2/3", 0.2827], ["O", "2d", "1/3", "2/3", 0.6289], ["S", "1a", 0, 0, 0]], "relaxed_in": "r²SCAN", "before_relaxation": {"source": "a calculated one from the Materials Project", "space_group": "P-3m1", "cell": {"a": 3.81, "c": 6.614}, "sites": [["Tb", "2d", "1/3", "2/3", 0.2827], ["O", "2d", "1/3", "2/3", 0.6291], ["S", "1a", 0, 0, 0]]}}, "notes_on_the_results": {"notes": ["The formation energy is relative to hcp Tb (with weak ferromagnetic 5d moments in r²SCAN; another order or stacking of that metal may lie slightly lower), O₂ molecules and orthorhombic S₈.", "Learned potentials relaxed some other structures of this formula and put them higher, and DFT didn't calculate them. The nearest is in space group I4/mmm, and is estimated to lie about 130 meV per atom higher.", "The relaxed crystal is itself among the listed phases, one from the Materials Project, and the Materials Project or the COD lists a sample in its space group.", "Formation energies here have false steps from one lanthanide to the next. In our tests against measurement, and relative to La₂O₃, the sesquioxides in plain r²SCAN are bound too weakly by 0.4 eV for each Pr, 0.25 for Nd and 0.1 for Sm, and too strongly for Tb to Tm. The steps are smaller in alloys. The energy above the hull mostly cancels these steps. These calculations overstate the lanthanides' contraction. In our r²SCAN tests against measured cells, insulators' volumes were typically 2% too large with Pr or Nd and 1 to 2% too small with Dy to Tm, against 0.5% too large with Y, La or Lu.", "No moments survive from a start with parallel spins.", "The band gap is indirect, from A to K. The least direct gap lies at Γ."]}, "run_times": {"relaxation_and_ground_state": ["Our DFT code, r²SCAN single point, 2 runs (5 atoms): 4 s (576 k-points) and 5 s (144 k-points, spin-polarised) on 4 vCPUs (AMD EPYC).", "Our DFT code, r²SCAN relaxation (5 atoms, 144 k-points, 5 steps): 4 s on 4 vCPUs (AMD EPYC).", "Our DFT code, r²SCAN single point with band energies, 2 runs (5 atoms, 144 k-points): 2 s (bands at 29 k-points) and 4 s (bands at 126 k-points) on 4 vCPUs (AMD EPYC).", "Together these used 76 vCPU-seconds."]}}